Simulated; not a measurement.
{"formula": "PaICl", "space_group": "C2/m", "property": "electric field gradients and quadrupole couplings", "method": {"name": "r²SCAN+rVV10", "program": "dft", "known_error": "In our tests on 74 crystals, none a known magnet or with a U, 83 quadrupole couplings lay typically 10% from the measured ones, but small ones can be far off, and in four salts with nearly degenerate d orbitals Fe's Mössbauer splittings were mostly 1.6 to 3 times too large."}, "notes": ["The gradients are for atoms at rest. Vzz is the tensor's principal value of largest size. A coupling is the size of eQVzz/h, for the isotope's tabulated quadrupole moment Q (Stone, IAEA, INDC(NDS)-0833, 2021).", "Spin–orbit coupling is left out, which can move the gradients at and beside Pa and I. In our tests it moved some heavy elements' by next to nothing, and Bi's in Bi₂Se₃ by over half.", "The gradients are those of the magnetic state, whose order, uneven filling of the orbitals or slight distortion can give a site a gradient or an asymmetry that the structure's symmetry forbids. Where it makes a site's atoms differ, the largest is given. An NQR line leaves out the hyperfine field of that order, which would split it.", "The remaining notes are on the crystal's structure and ground state.", "Few compounds of Pa have been made, so a missing competing phase is likelier than usual.", "A partly filled 5f shell has several states in r²SCAN, and a calculation can end in one that is up to 0.1 eV per atom above the lowest, with another gap and another ranking of the magnetic orders.", "r²SCAN puts the filled 5f levels of protactinium too high and the empty ones too low, so the real gap may be much wider than r²SCAN's, as it was by 1.5 to 2 eV in our tests of three dioxides.", "r²SCAN+rVV10 can choose the wrong magnetic order, or give one to a crystal that really has none."], "caution": "The crystal's structure or ground state is in some doubt; see the notes after the results.", "values": {"sites": {"Pa": {"Vzz_1e21_V_per_m2": null}, "I": {"Vzz_1e21_V_per_m2": 10.3, "asymmetry": 0.1, "isotope": "127I", "quadrupole_coupling_size_MHz": 171, "highest_NQR_line_MHz": 51.2}, "Cl": {"Vzz_1e21_V_per_m2": -0.82, "asymmetry": 0.31, "Vzz_axis": "along c", "isotope": "35Cl", "quadrupole_coupling_size_MHz": 1.61, "highest_NQR_line_MHz": 0.819}}}, "structure": {"cell": {"a": 15.776, "b": 3.679, "c": 6.276, "beta": 105.71}, "sites": [["Pa", "4i", 0.2498, 0, 0.2388], ["I", "4i", 0.4016, 0, 0.689], ["Cl", "4i", 0.1235, 0, 0.8279]], "relaxed_in": "r²SCAN+rVV10", "starting_structure": "a calculated one from the Alexandria database"}, "ground_state": {"method": "r²SCAN+rVV10", "program": "dft", "energy_above_hull_meV_per_atom": 72, "magnetic_order": "antiferromagnetic"}, "notes_on_the_results": {"notes": ["In 10²¹ V/m², Vzz comes out as −20.7 (asymmetry 0.24) at Pa. That isn't given as a value, since the f shell may be partly filled, and this calculation can't be relied on for which of its orbitals are filled.", "By Löwdin's projections, Cl's p orbital along the axis of Vzz holds 1.74 electrons, and the two across it 1.74 each on average. These counts move charge from anions to cations, so they compare only between sites with like neighbours, and to about 0.03 electron. In our tests an imbalance of under 0.2 electron followed the gradient poorly.", "The remaining notes are on the crystal's structure and ground state.", "The ground state's moments on protactinium are the spins alone, without the orbital moments that spin–orbit coupling brings. The real moments on protactinium, and their order, may be quite different, or they may vanish.", "Against the structure on which the magnetic orders were first compared, the lowest one's relaxation strains the crystal by up to 1.2%."]}, "run_times": {"this_property": ["r²SCAN+rVV10 single point with electric field gradients (12 atoms, 320 k-points, spin-polarised): 3.8 min on 16 vCPUs (Intel Xeon).", "r²SCAN+rVV10 single point (12 atoms, 320 k-points, spin-polarised): 2.5 min on 16 vCPUs (Intel Xeon).", "Together these used 1.7 vCPU-hours."]}}